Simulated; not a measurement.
{"formula": "LiAcNpO5", "space_group": "C2/c", "property": "magnetic ground state among collinear orders", "method": {"name": "r²SCAN+U (U = 1 eV on Np)", "program": "dft", "known_error": "Our tests don't give its error for the magnetic order of a compound of Np or Pu, and it can choose the wrong order, or give one to a crystal that really has none."}, "notes": ["The moments are spins alone, and a site's is that within a sphere whose radius is about 0.4 of its atom's shortest bond.", "A label such as O2 counts that element's sites, in the structure's order.", "The values with spin–orbit coupling rest on a further run, with no atom moved and the spins started along c. All the others leave it out. A small change in an actinide's spin doesn't show that the coupling matters little.", "The moments on neptunium are the spins alone, without the orbital moment, which opposes the spin and is usually as large or larger. The real moments on neptunium, and their order, may be quite different, or they may vanish.", "With spin–orbit coupling a gap in r²SCAN+U is usually too narrow, so it needn't be nearer the real one than the gap without."], "caution": "Some of these results are doubtful; see the notes after them.", "structure": {"cell": {"a": 6.895, "b": 9.678, "c": 7.879, "beta": 112.2}, "sites": [["Li", "4e", 0, 0.3122, 0.25], ["Ac", "4e", 0, 0.6656, 0.25], ["Np", "4a", 0, 0, 0], ["O", "4e", 0, 0.9194, 0.25], ["O", "8f", 0.0993, 0.1963, 0.0928], ["O", "8f", 0.1968, 0.4519, 0.4197]], "relaxed_in": "r²SCAN+U (U = 1 eV on Np)", "starting_structure": "a calculated one from the Alexandria database"}, "values": {"magnetic_order": "antiferromagnetic", "kind_of_order_is_decided_in_this_method": true, "net_moment_μB_per_formula_unit": 0.0, "site_moments_μB": {"Np": [1.01, -1.01], "O2": [0.05, -0.05], "O3": [0.05, -0.05]}, "with_spin_orbit": {"sizes_of_spin_moments_μB": {"Np": 0.93}}, "without_it_on_the_same_k_points": {"sizes_of_spin_moments_μB": {"Np": 1.01}}, "list_of_orders": [{"order": "spins opposed in all of the Np–Np pairs at 3.94 Å and all at 5.94 Å", "energy_meV_per_magnetic_atom": -1.6}, {"order": "the ground state's order (spins opposed in all of the Np–Np pairs at 3.94 Å and none at 5.94 Å)", "energy_meV_per_magnetic_atom": -1.5}, {"order": "spins opposed in all of the Np–Np pairs at 3.94 Å and half at 5.94 Å", "energy_meV_per_magnetic_atom": -1.4}, {"order": "spins opposed in half of the Np–Np pairs at 3.94 Å and all at 5.94 Å", "energy_meV_per_magnetic_atom": -0.8}, {"order": "parallel spins", "energy_meV_per_magnetic_atom": 0}]}, "ground_state": {"method": "r²SCAN+U", "program": "dft", "energy_above_hull_meV_per_atom": 0}, "notes_on_the_results": {"notes": ["By their coarse meshes of k-points, the list's energies can be several meV off.", "Spins are opposed in all of the Np–Np pairs at 3.94 Å. The spins form alternating (001) layers, 3.6 Å apart.", "This is the lowest state found from nine collinear starts. The list's distances and energies, per Np, are from rougher runs with fewer k-points, on the structure relaxed from parallel spins. With the full k-points, and relaxed only where that promised a gain, this state lies 1.5 meV per Np below parallel spins. Relaxing this order promised next to no gain, so its structure is the one to which the parallel start relaxed. The order that is lowest in the list has no final run to set against this one, so the pattern of the opposed spins is in doubt. The list leaves out further states, from −0.7 up.", "The electrons with a U may settle in several states, and this is the lowest that a search found in this cell."]}}